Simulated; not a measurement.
{"formula": "NbSn2", "space_group": "Fddd", "property": "vacancy", "of": {"defect": "Nb vacancy", "charge": 0}, "method": {"name": "r²SCAN supercell, relaxed in a fixed cell", "program": "dft", "known_error": "In 25 pure metals the vacancy's energy was 0.3 eV from the measured one on average and up to 1.1 eV off; no alloy or metallic compound was checked, and of magnetic compounds only two oxides, whose O vacancies were 0.3 and 0.9 eV too high."}, "notes": ["It is in a supercell of 48 atoms that repeats every 9.9 Å.", "In the compound the chemical potential of Nb is at most its element's, and wherever it is lower, the vacancy costs less by as much.", "The values leave out spin–orbit coupling."], "caution": "The crystal's structure or ground state is in some doubt; see the notes after the results.", "values": {"formation_energy_with_its_atom_put_in_its_element_eV": 1.17, "the_same_with_no_atom_moved_eV": 1.7, "element_as": "bcc Nb (space group Im-3m)", "change_of_net_moment_muB": 0.0}, "structure": {"origin_choice": 2, "cell": {"a": 5.701, "b": 9.873, "c": 19.209}, "sites": [["Nb", "16g", 0.125, 0.125, 0.2523], ["Sn", "16f", 0.125, 0.2932, 0.125], ["Sn", "16g", 0.125, 0.125, 0.5422]], "relaxed_in": "r²SCAN", "starting_structure": "a measured one from the Crystallography Open Database"}, "ground_state": {"method": "r²SCAN", "program": "dft", "energy_above_hull_meV_per_atom": 0, "magnetic_order": "none"}, "notes_on_the_results": {"notes": ["Relaxing moves the nearest atoms: 2 Nb by 0.04 Å inwards on average; 8 Sn by between 0.11 Å inwards and 0.01 Å outwards.", "A learned potential (PET-OMat) gave DFT its first guess, and found no other low minimum by pushing the atoms around this vacancy. From the undistorted crystal, DFT reached the same energy.", "The remaining notes are on the crystal's structure and ground state.", "Only estimates put some other structures of this formula higher, so one may still be lower. They rest on stored DFT results in the DFT code's r²SCAN+rVV10, shifted by a fit to the scale of the DFT code's r²SCAN. Only the shift depends on structures that a learned potential relaxed."]}, "run_times": {"this_property": ["The learned potential PET-OMat, relaxations of a supercell with a vacancy (47 atoms, 1 defect position): 18 s on 16 vCPUs (Intel Xeon).", "r²SCAN relaxation in a fixed cell, 3 runs (3×3×3 k-mesh): from 6.7 min (47 atoms, 7 steps) to 8.2 min (48 atoms, 5 steps) on 16 vCPUs (AMD EPYC), summing to 22 min.", "r²SCAN single point, 7 runs: from 22 s (12 atoms, 576 k-points) to 6.5 min (47 atoms, 144 k-points) on 16 vCPUs, summing to 23 min.", "r²SCAN single point (12 atoms, 108 k-points): 17 s on 4 vCPUs (Intel Xeon).", "Together these used 12 vCPU-hours.", "Its runs, timed or not, include those on the perfect crystal, but not any shared ones behind its element's energy."]}}